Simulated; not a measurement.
{"formula": "WO3", "space_group": "Pbcm", "property": "core-level binding energy in X-ray photoemission", "of": {"line": "W 4f7/2"}, "method": {"name": "HSE06 without the valence electrons' spin–orbit coupling, with a core electron taken out of one atom in a supercell of 64 atoms, and the valence electrons relaxed (ΔSCF)", "program": "dft", "known_error": "In our tests without moments, this calculation in HSE06 put 15 measured lines of elements past Ti too low by 0.4 to 2.8 eV, so only differences between one element's crystals should be set against measurements."}, "notes": ["The hole leaves the supercell charged. The DFT code adds 0.42 eV for its periodic images, with the electrons' permittivity of 4.7 to 6.0 that it gives in r²SCAN.", "Counted from the valence band's top, an energy tells as much of that top as of the atom's charge, and a spectrum that is counted from the Fermi level would lie higher.", "The energies are the calculation's own, with no measured line to set their scale. In the supercell, the DFT code's search for a lower state of the electrons was off. Satellites, vibrations and surfaces are left out.", "The remaining notes are on the crystal's structure and ground state.", "A real form can lie above another if it is made at high pressure or temperature. DFT can also misrank two forms, as r²SCAN puts rutile above anatase, and hcp Co above bcc.", "The gap in r²SCAN is typically 20 to 30% too narrow, by our tests."], "caution": "The crystal's structure or ground state is in some doubt; see the notes after the results.", "structure": {"cell": {"a": 3.874, "b": 7.728, "c": 7.461}, "sites": [["W", "4d", 0.0495, 0.2182, 0.25], ["O", "4c", 0.9957, 0.25, 0], ["O", "4d", 0.005, 0.9905, 0.25], ["O", "4d", 0.4958, 0.7374, 0.25]], "relaxed_in": "r²SCAN", "starting_structure": "a calculated one from the Materials Project"}, "values": {"binding_energy_from_the_valence_band_top_eV": 32.78, "counted_from": "the valence band's top"}, "ground_state": {"method": "r²SCAN", "program": "dft", "energy_above_hull_meV_per_atom": 7, "magnetic_order": "none"}, "notes_on_the_results": {"notes": ["The same calculation in plain r²SCAN gives 33.74 eV. Part of that difference is the core's own, and alike in all of the element's crystals.", "The remaining notes are on the crystal's structure and ground state.", "The crystal's relaxation began in space group P2_1/c with 16 atoms in the primitive cell, and ended within 0.03 Å of the higher symmetry of space group Pbcm.", "The crystal lies 7 meV per atom above another structure of this formula, a measured one (COD 2106293) in space group P-1."]}, "run_times": {"this_property": ["HSE06 single point (16 atoms, 32 k-points): 12 s on 16 vCPUs (AMD EPYC).", "r²SCAN DFPT permittivity and Born charges with their ground state (16 atoms, 90 k-points, further k-points of its own for the field's response): 40 s on 16 vCPUs (AMD EPYC).", "pydefect, image-charge correction: 1 s on 4 vCPUs (Intel Xeon).", "HSE06 ΔSCF core-level binding energy from a ground state and a spin-polarised core-hole run (64 atoms, 2×2×2 k-mesh): 17 min on 32 vCPUs (AMD EPYC).", "r²SCAN single point (16 atoms, 32 k-points): 4 s on 4 vCPUs (AMD EPYC).", "r²SCAN ΔSCF core-level binding energy from a ground state and a spin-polarised core-hole run (64 atoms, 2×2×2 k-mesh): 94 s on 16 vCPUs (AMD EPYC).", "Together these used 9.7 vCPU-hours."]}}